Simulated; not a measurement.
{"formula": "C7H9ClN4O2", "space_group": "P-1", "property": "spin–orbit splittings at the band edges", "method": {"name": "r²SCAN with spin–orbit coupling", "program": "dft", "known_error": "In our tests on 11 semiconductors with no atom heavier than tellurium, r²SCAN's split-off energies were typically 5% under the measured ones (in Carrier and Wei, arXiv:cond-mat/0403409), while its gaps are usually too narrow, and its spin splittings have had only one test against measurement (Sakano et al., arXiv:1205.3005)."}, "notes": ["The bands, and so the gap, were made self-consistent with spin–orbit coupling, with no atom moved.", "The crystal has an inversion, which with time reversal keeps every level twofold, so no band's spins are split.", "Coordinates of k are in the reciprocal axes of the conventional cell.", "The remaining notes are on the crystal's structure and ground state.", "In a crystal of molecules, the gap in r²SCAN+rVV10 was typically 35 to 45% narrower than by G₀W₀ in our tests."], "structure": {"cell": {"a": 5.806, "b": 7.671, "c": 10.325, "alpha": 97.06, "beta": 107.61, "gamma": 97.24}, "sites": [["C", "2i", 0.0331, 0.2315, 0.1894], ["C", "2i", 0.2103, 0.6459, 0.4571], ["C", "2i", 0.3168, 0.7356, 0.373], ["C", "2i", 0.4033, 0.3734, 0.143], ["C", "2i", 0.4272, 0.2934, 0.3685], ["C", "2i", 0.4329, 0.1903, 0.5675], ["C", "2i", 0.4245, 0.2169, 0.044], ["H", "2i", 0.0445, 0.7302, 0.9105], ["H", "2i", 0.06, 0.7191, 0.7401], ["H", "2i", 0.0088, 0.0864, 0.1771], ["H", "2i", 0.0172, 0.586, 0.4154], ["H", "2i", 0.2434, 0.1398, 0.9858], ["H", "2i", 0.2831, 0.4563, 0.086], ["H", "2i", 0.4184, 0.5452, 0.8006], ["H", "2i", 0.4644, 0.8712, 0.8999], ["H", "2i", 0.4923, 0.7359, 0.0296], ["O", "2i", 0.0209, 0.375, 0.8141], ["O", "2i", 0.2288, 0.8528, 0.1727], ["N", "2i", 0.1672, 0.7387, 0.2358], ["N", "2i", 0.2928, 0.309, 0.242], ["N", "2i", 0.3083, 0.2051, 0.4424], ["N", "2i", 0.3309, 0.6315, 0.5839], ["Cl", "2i", 0.2667, 0.0804, 0.6553]], "relaxed_in": "r²SCAN+rVV10", "starting_structure": "a measured one from the Crystallography Open Database"}, "values": {"r²SCAN_gap_without_the_coupling_eV": 2.3, "r²SCAN_gap_with_the_coupling_eV": 2.3, "valence_top_at": "near k = (−0.04, 0.46, 0.33)", "conduction_bottom_at": "near k = (0.06, −0.27, 0.5)", "valence_spin_splitting_meV": 0, "valence_spin_splitting_coefficient_α_eV_Å": 0, "conduction_spin_splitting_meV": 0, "conduction_spin_splitting_coefficient_α_eV_Å": 0}, "ground_state": {"method": "r²SCAN+rVV10", "program": "dft", "energy_above_hull_meV_per_atom": 391, "magnetic_order": "none"}, "notes_on_the_results": {"notes": ["Without the coupling, neither edge is a threefold level that lies clear of the other bands, so no split-off energy is given.", "The remaining notes are on the crystal's structure and ground state.", "Its volume ends 6% smaller than in the measured structure from which it began. The calculation leaves out thermal and zero-point expansion."]}, "run_times": {"this_property": ["r²SCAN single point, 2 runs (46 atoms): 7 s (24 k-points) and 12 s (96 k-points) on 16 vCPUs (AMD EPYC).", "r²SCAN single point with band energies, 3 runs (46 atoms, 24 k-points): from 8 s (bands at 15 k-points) to 16 s (bands at 118 k-points) on 16 vCPUs (AMD EPYC), summing to 35 s.", "r²SCAN+SOC single point with band energies (46 atoms, 24 k-points, with a search for the band edges over many further k-points): 20 s on 16 vCPUs (AMD EPYC).", "Together these used 20 vCPU-minutes."]}}